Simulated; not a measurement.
{"formula": "GdYB8", "space_group": "Cmmm", "property": "electric field gradients and quadrupole couplings", "method": {"name": "r²SCAN", "program": "dft", "known_error": "In our tests on 74 crystals, none a known magnet or with a U, 83 quadrupole couplings lay typically 10% from the measured ones, but small ones can be far off, and in four salts with nearly degenerate d orbitals Fe's Mössbauer splittings were mostly 1.6 to 3 times too large."}, "notes": ["The gradients are for atoms at rest. Vzz is the tensor's principal value of largest size. A coupling is the size of eQVzz/h, for the isotope's tabulated quadrupole moment Q (Stone, IAEA, INDC(NDS)-0833, 2021). A site's number counts its element's sites in the structure's order.", "Spin–orbit coupling is left out, which can move the gradients at and beside Gd. In our tests it moved some heavy elements' by next to nothing, and Bi's in Bi₂Se₃ by over half.", "The gradient at Gd is less sure than the known error says: in our tests on three metals, Gd's was 0.4 to 1.6 times the measured one.", "The gradients are those of the magnetic state, whose order, uneven filling of the orbitals or slight distortion can give a site a gradient or an asymmetry that the structure's symmetry forbids. Where it makes a site's atoms differ, the largest is given. An NQR line leaves out the hyperfine field of that order, which would split it.", "The remaining notes are on the crystal's structure and ground state.", "r²SCAN can choose the wrong magnetic order in a metal."], "caution": "Some of these results are doubtful; see the notes after them.", "values": {"sites": {"Gd": {"Vzz_1e21_V_per_m2": -4.51, "asymmetry": 1.0, "isotope": "155Gd", "quadrupole_coupling_size_MHz": 139, "highest_NQR_line_MHz": 79.9}, "Y": {"Vzz_1e21_V_per_m2": -2.21, "asymmetry": 0.69}, "B1": {"Vzz_1e21_V_per_m2": 1.39, "asymmetry": 0.01, "Vzz_axis": "along c", "isotope": "11B", "quadrupole_coupling_size_MHz": 1.37, "highest_NQR_line_MHz": 0.683}, "B2": {"Vzz_1e21_V_per_m2": 1.36, "asymmetry": 0.05, "Vzz_axis": "along c", "isotope": "11B", "quadrupole_coupling_size_MHz": 1.34, "highest_NQR_line_MHz": 0.67}, "B3": {"Vzz_1e21_V_per_m2": -0.96, "asymmetry": 0.08, "Vzz_axis": "along c (towards a neighbouring B)", "isotope": "11B", "quadrupole_coupling_size_MHz": 0.939, "highest_NQR_line_MHz": 0.47}, "B4": {"Vzz_1e21_V_per_m2": -0.95, "asymmetry": 0.51, "Vzz_axis": "towards a neighbouring B", "isotope": "11B", "quadrupole_coupling_size_MHz": 0.935, "highest_NQR_line_MHz": 0.487}, "B5": {"Vzz_1e21_V_per_m2": -0.93, "asymmetry": 0.5, "Vzz_axis": "towards a neighbouring B", "isotope": "11B", "quadrupole_coupling_size_MHz": 0.916, "highest_NQR_line_MHz": 0.477}}}, "structure": {"cell": {"a": 10.043, "b": 10.094, "c": 4.031}, "sites": [["Gd", "4g", 0.1827, 0, 0], ["Y", "4i", 0, 0.3181, 0], ["B", "4h", 0.4124, 0, 0.5], ["B", "4j", 0, 0.0872, 0.5], ["B", "8m", 0.25, 0.25, 0.2033], ["B", "8q", 0.1427, 0.1817, 0.5], ["B", "8q", 0.1813, 0.3568, 0.5]], "relaxed_in": "r²SCAN", "starting_structure": "a guess, made by putting other elements into another crystal's structure, and relaxing or resizing it with learned potentials"}, "ground_state": {"method": "r²SCAN", "program": "dft", "energy_above_hull_meV_per_atom": 0, "magnetic_order": "antiferromagnetic"}, "notes_on_the_results": {"notes": ["By Löwdin's projections, B1's p orbital along the axis of Vzz holds 0.81 electrons, and the two across it 0.90 each on average; B2's p orbital along the axis of Vzz holds 0.80 electrons, and the two across it 0.90 each on average; B3's p orbital along the axis of Vzz holds 0.91 electrons, and the two across it 0.81 each on average. These counts move charge from anions to cations, so they compare only between sites with like neighbours, and to about 0.03 electron. In our tests an imbalance of under 0.2 electron followed the gradient poorly.", "At Gd and Y, a coarser mesh of k-points may change the gradient by up to a quarter, or by 0.04 × 10²¹ V/m² where it is small.", "Where the asymmetry is near 1, Vzz's sign and axis say little."]}, "run_times": {"this_property": ["r²SCAN single point with electric field gradients, 2 runs (20 atoms, spin-polarised): 48 s (400 k-points) and 2.0 min (1,000 k-points) on 16 vCPUs (Intel Xeon).", "r²SCAN single point (20 atoms, 400 k-points, spin-polarised): 74 s on 16 vCPUs (Intel Xeon).", "Together these used 65 vCPU-minutes."]}}